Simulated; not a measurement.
{"formula": "Sc6RuSb2", "space_group": "P-62m", "property": "Bader charges", "method": {"name": "r²SCAN, with Bader's analysis of the density", "program": "our DFT code", "known_error": "In our tests on over 100 crystals, our DFT code's and VASP's mean charges of an element differed by 0.01 e in the median, and by about 0.3 e at most, in perchlorates, where our DFT code's match a calculation with all the electrons."}, "notes": ["Sites are numbered by element in the order of the structure's list, and are given only where an element's atoms differ by 0.05 e or more.", "A Bader charge is not an oxidation state: in a salt it's usually smaller, and in an alloy it also counts how the atoms share the space.", "Our own script averages the atoms' charges, and gives any maximum of the density on a bond between two like atoms of a non-metal or metalloid to those atoms.", "Electrons between the atoms, as in an electride, count as an atom's unless the density has a maximum there.", "The values leave out spin–orbit coupling."], "caution": "The crystal's structure or ground state is in some doubt; see the notes after the results.", "values": {"mean_charges_e": {"Sc": 1.34, "Ru": -3.71, "Sb": -2.17}, "charges_of_unlike_sites_e": {"Sc1": 1.38, "Sc2": 1.3}, "mean_basin_volumes_Å3": {"Sc": 13.6, "Ru": 40.2, "Sb": 39.5}}, "structure": {"cell": {"a": 7.653, "c": 3.955}, "sites": [["Sc", "3f", 0.3926, 0, 0], ["Sc", "3g", 0.7641, 0, 0.5], ["Ru", "1a", 0, 0, 0], ["Sb", "2d", "1/3", "2/3", 0.5]], "relaxed_in": "r²SCAN", "starting_structure": "a calculated one from the Open Quantum Materials Database"}, "ground_state": {"method": "r²SCAN", "program": "our DFT code", "energy_above_hull_meV_per_atom": 12, "magnetic_order": "ferrimagnetic", "kind_of_order_is_decided_in_this_method": false}, "notes_on_the_results": {"notes": ["The remaining notes are on the crystal's structure and ground state.", "The magnetic order is undecided, since the lowest states are too close to rank with confidence. DFT often gives a metal weak moments that the real one lacks, so this one's may not be real."]}, "run_times": {"this_property": ["Our DFT code, r²SCAN single point with Bader charges (9 atoms, 624 k-points, spin-polarised): 1.8 min on 16 vCPUs (AMD EPYC)."]}}